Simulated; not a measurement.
{"formula": "Pb3Se2Br2", "space_group": "C2/m", "property": "band gap", "method": {"name": "HSE06, without phonons or spin–orbit coupling, but for the values that name the coupling", "program": "dft", "known_error": "In our tests on ten halides of Tl or Pb, HSE06 without spin–orbit coupling missed the measured gap by 0.3 eV on average, either way."}, "notes": ["The change that spin–orbit coupling makes to the gap is from HSE06 made self-consistent with it.", "In our tests on five halides of Tl or Pb, HSE06's gap with the coupling was 0.4 to 1.0 eV narrower than the measured one.", "Coordinates of k are in the reciprocal axes of the conventional cell."], "structure": {"cell": {"a": 14.288, "b": 4.33, "c": 7.548, "beta": 98.07}, "sites": [["Pb", "2a", 0, 0, 0], ["Pb", "4i", 0.2492, 0, 0.7625], ["Se", "4i", 0.3685, 0, 0.1073], ["Br", "4i", 0.1146, 0, 0.3702]], "relaxed_in": "r²SCAN+rVV10", "starting_structure": "a calculated one from the Alexandria database"}, "values": {"band_gap_eV": 1.69, "gap_type": "direct", "valence_top_at": "zone-boundary point k = (1, 0, 0)", "conduction_bottom_at": "zone-boundary point k = (1, 0, 0)", "least_direct_gap_eV": 1.69, "band_gap_with_spin_orbit_eV": 1.14, "least_direct_gap_with_spin_orbit_eV": 1.14}, "measured": ["Measured on Pb3Se2Br2 (cubic): band gap 1.48 eV."], "ground_state": {"method": "r²SCAN+rVV10", "program": "dft", "energy_above_hull_meV_per_atom": 42, "band_gap_eV": 1.45, "band_gap_with_spin_orbit_eV": 0.92, "magnetic_order": "none"}, "run_times": {"this_property": ["HSE06 single point with band energies (7 atoms, 80 k-points, bands at 6 k-points): 54 s on 16 vCPUs (Intel Xeon).", "HSE06 single point (7 atoms, 16 k-points): 4 s on 16 vCPUs (AMD EPYC).", "HSE06+SOC single point (7 atoms, 16 k-points): 31 s on 16 vCPUs (AMD EPYC).", "Together these used 24 vCPU-minutes."]}}